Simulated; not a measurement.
{"formula": "RbKUF6", "space_group": "P-31c", "property": "orbital make-up of the electronic states", "method": {"name": "r²SCAN+U (U = 1 eV on uranium), with Löwdin's projections of the states", "program": "dft", "known_error": "We haven't tested it with a U on an f shell, and without a U another choice of orbitals often changes a share by 10 to 60% of itself, and typically moves a centre by 0.1 eV, or by 0.3 for an early metal's d and 0.7 for a metal's p."}, "notes": ["The DFT code projects the states on free atoms' orbitals, made orthogonal by Löwdin's method, and our own script averages over energy, so counts and shares are approximate.", "A shell's centre is the mean energy of the middle 80% of its filled states, over all its element's atoms, and its marks are the means around their 10% and 90% points. Its count includes its share of the bonds, so a formally empty shell has one too.", "What a shell has below the lowest energy that is counted, as in the 2s bands of N, O and F, is left out, so its count can be short.", "Energies are from the valence-band top, and states are counted down to −12 eV, or −17 for Rb 4p and K 3p. A shell may have gaps between its marks, so its centre is a mean and needn't be a level. Weight in a distant band can pull a mark far out, and the centre too.", "The U lowers the filled states of the shell that it acts on and raises the empty ones, so these figures depend on its size.", "In reality the 5f states of U are much changed by spin–orbit coupling and by correlation, which are left out, so their figures are only a rough guide.", "The shares of the highest filled and the lowest empty state are means over any states that are degenerate with them. Those within 0.3 eV can differ, since a flatter band nearby can outweigh that state.", "The rest of the states lies in shells that aren't named, such as most elements' outer s, or in no orbital, as between the atoms. Most metals' empty p shells aren't projected on, so their neighbours' counts and shares take in part of that weight.", "The d shell of U is wide enough to take in part of the neighbours' states, so its weight in the filled states can be too high.", "These states are calculated without spin–orbit coupling, which would split Rb 4p.", "The remaining notes are on the crystal's structure and ground state.", "The ground state's moments on uranium are the spins alone, without the orbital moments that spin–orbit coupling brings. The real moments on uranium, and their order, may be quite different, or they may vanish.", "In our tests on UO₂, CeO₂ and CeF₃, the gap in r²SCAN+U was about 1 to 3 eV too narrow (against the measured gaps in Chen and Kaltsoyannis, J. Phys. Chem. C 126, 11426, 2022; Lukens et al., Chemical Science, 2023; and Itoh et al., Journal of Luminescence, 2009).", "With spin–orbit coupling a gap in r²SCAN+U is usually too narrow, so it needn't be nearer the real one than the gap without.", "r²SCAN+U can choose the wrong magnetic order, or give one to a crystal that really has none."], "caution": "The crystal's structure or ground state is in some doubt; see the notes after the results.", "values": {"filled_shells": {"Rb 4p": {"electrons_per_atom": 6.0, "centre_eV": -10.32, "lower_mark_eV": -10.4, "upper_mark_eV": -10.3}, "K 3p": {"electrons_per_atom": 6.0, "centre_eV": -13.13, "lower_mark_eV": -13.2, "upper_mark_eV": -13.1}, "U 6d": {"electrons_per_atom": 1.1, "centre_eV": -5.55, "lower_mark_eV": -6.0, "upper_mark_eV": -5.2}, "U 5f": {"electrons_per_atom": 2.7, "centre_eV": -1.28, "lower_mark_eV": -4.9, "upper_mark_eV": 0.0}, "F 2p": {"electrons_per_atom": 5.5, "centre_eV": -4.85, "lower_mark_eV": -5.8, "upper_mark_eV": -4.2}}, "shares_within_0.3_eV_of_the_valence_band_top_percent": {"U 5f": 93, "F 2p": 6, "the rest": 1}, "shares_within_0.3_eV_of_the_conduction_band_bottom_percent": {"U 5f": 91, "F 2p": 7, "the rest": 2}, "shares_of_the_highest_filled_state_percent": {"U 5f": 92, "F 2p": 8, "the rest": 1}, "shares_of_the_lowest_empty_state_percent": {"U 5f": 90, "F 2p": 8, "the rest": 2}, "other_spins_edge_below_the_valence_band_top_eV": 4.0, "other_spins_edge_above_the_conduction_band_bottom_eV": 0.63, "top_and_bottom_have_opposite_spins": false}, "structure": {"cell": {"a": 6.678, "c": 10.262}, "sites": [["Rb", "2b", 0, 0, 0], ["K", "2c", "1/3", "2/3", 0.25], ["U", "2d", "2/3", "1/3", 0.25], ["F", "12i", 0.0514, 0.3906, 0.6379]], "relaxed_in": "r²SCAN+U (U = 1 eV on uranium)", "starting_structure": "a calculated one from the Alexandria database"}, "ground_state": {"method": "r²SCAN+U", "program": "dft", "energy_above_hull_meV_per_atom": 93, "magnetic_order": "ferromagnetic", "kind_of_order_is_decided_in_this_method": false}, "notes_on_the_results": {"notes": ["The highest energy at which Rb 4p holds most of the states is −10.25 eV, and the next band begins 4.20 eV above that. The highest energy at which K 3p holds most of the states is −13.10 eV, and the next band begins 2.70 eV above that.", "The remaining notes are on the crystal's structure and ground state.", "The magnetic order is undecided, since the lowest states are too close to rank with confidence.", "An order of the f orbitals strains the crystal by up to 0.9% and shifts atoms by up to 0.03 Å, which is averaged out in the structure that is given.", "The electrons with a U may settle in several states, and this is the lowest that a search found in this cell."]}, "run_times": {"this_property": ["r²SCAN+U single point with density of states (18 atoms, 75 k-points, 600-point k-mesh for the density of states, spin-polarised): 2.1 min on 16 vCPUs (Intel Xeon)."]}}